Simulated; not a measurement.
{"step": "SiO* → O* + Si*", "face": "θ-CuAl₂(001)", "about": "Part of a survey of atoms and small clusters of C, B, Si and P, some with N or O, which a precursor or co-reactant might leave in the thermal atomic layer deposition of CuAl2 on itself. The slab was cut from the crystal at rev-vdW-DF2's lattice (a = 6.044, c = 4.870 Å), and is 7.1 Å thick, with its lowest 55% of atoms held and Al outermost. In rev-vdW-DF2 it had the lowest surface energy of 29 endings of 9 low-index faces that aren't polar, each in its smallest cell, at chemical potentials midway between those of the film's equilibria with its two neighbouring solids. In rev-vdW-DF2's tests of this slab with Cl, CO and an adatom, a finer k-mesh than the energies' moved an energy of adsorption by up to 0.07 eV (5.8%), a wider cell (where the site was the same) by 0.02 eV (1.8%), and more held layers by 0.10 eV (8.0%), where the percentages are of those energies' mean size. The film is taken to be this form of the crystal, though it may grow in another, or be amorphous.", "method": "Plane-wave PAW DFT in our DFT code. rev-vdW-DF2 made the structures and vibrations, from starts that learned potentials proposed, and r²SCAN+rVV10, optB88-vdW and RPBE are single points on those structures. optB88-vdW is close kin to rev-vdW-DF2, so their agreement shows little, and RPBE has no dispersion, so it binds large fragments too weakly. A star marks what is adsorbed. Each fragment is alone in its cell on a clean face, where a film that grows is crowded and rough. Energies are electronic, with no zero-point energy unless they say so. The slab is Al64Cu24, with its lowest 48 atoms held, in a cell of 1.46 nm² by 22.5 Å, with a dipole correction. Its k-mesh is 3×3 for structures and 3×3 for energies, which are extrapolated from a Gaussian smearing of 0.2 eV. Each energy had a search for lower electronic states. rev-vdW-DF2's also tested for a magnet, and the other methods have spin only where it found one. Wavenumbers are with the slab held still, so by the reduced mass the stretch of a bond to one of its atoms is too low, by up to about half where that atom is much the lighter. Reactants and products are each at their lowest found, and apart, from runs that aren't among those timed here. Free molecules and solids were relaxed in rev-vdW-DF2 too, in cells and meshes of their own, and each method has one cutoff for them and the slab. Atoms count as bonded within 1.22 times the sum of their covalent radii plus 0.1 Å, and hollows of different stacking aren't told apart.", "search": "The learned potential PET-MAD began 18 scans and 40 guesses with the bonds half made, and refined the lowest, which it also tried at 24 other places. Another learned potential climbed from 32 copies of the lowest tops. DFT tried 3 of the lowest paths, and a lower one may exist. Moves between sites and conformers are taken to be faster than the step. One calculator jumped between all these structures, which is the likely cause of any warning on its trajectory's energy.", "known_errors": ["Against 15 barriers of small molecules on Ru, Rh, Ir and NiAl, derived from measurements (three are those of functionals that match molecular beams, one of them RPBE), the mean absolute error was 0.41 eV (46% of the mean size) in rev-vdW-DF2, 0.50 (55%) in r²SCAN+rVV10, 0.35 (39%) in optB88-vdW and 0.16 (18%) in RPBE. On average rev-vdW-DF2 put the 7 from the gas 0.56 eV (77%) too low, the 5 splittings on the surface 0.29 eV (31%) too low and the 3 recombinations 0.28 eV (22%) too high. In rev-vdW-DF2, 29 differences between them of over 0.2 eV (0.87 on average) were 58% off, and 86% had the right sign. So rev-vdW-DF2 missed our pass mark (0.2 eV and 25%, with differences under 50% off and 85% right in sign). RPBE met it. Trends between faces are barely tested. No measured case had a halogen, a precursor or a large ligand, or was on Mo or a silicide.", "No measured case had B, Si, P, a bare cluster or a C–C scission, and the error in an energy of formation grows with each atom.", "A random 162 steps were searched again on PET-MAD alone, about three times as hard and from another seed. In rev-vdW-DF2 its top was over 0.1 eV lower (about 14% of a typical barrier) in 24, and that much higher in 11. Only 10 of the lower ones were converged saddles that lead to the products, and those were at most 0.5 eV lower.", "As a test of the program alone, VASP made r²SCAN+rVV10 single points on the same structures for 1099 steps of smaller fragments without spin. Its barriers differed from our DFT code's by a mean 0.004 eV (0.6% of their mean size), and by at most 0.03."], "outcome": "The top is a saddle that was converged on DFT's forces, with a negative curvature along its mode. DFT relaxations from its two sides gave the structures before and after it. Those could stop at 0.05 eV/Å, so either may be a shelf and no true minimum.", "top_above_the_reactants_eV": {"rev-vdW-DF2": 0.48, "r²SCAN+rVV10": 0.54, "optB88-vdW": 0.49, "RPBE": 0.46, "range": "0.08 eV, 16% of their mean size (0.06 eV without RPBE)"}, "top_above_the_free_molecule_eV": {"rev-vdW-DF2": -2.16, "r²SCAN+rVV10": -2.43, "optB88-vdW": -2.15, "RPBE": -1.71, "range": "0.72 eV, 34% of their mean size (0.28 eV without RPBE)", "signs": "agree"}, "reaction_energy_eV": {"rev-vdW-DF2": -1.23, "r²SCAN+rVV10": -1.39, "optB88-vdW": -1.24, "RPBE": -1.27, "range": "0.16 eV, 12% of their mean size (0.16 eV without RPBE)", "signs": "agree"}, "rates": {"about": "By transition-state theory, at kT/h over the highest in free energy of the top and the two sides, with no tunnelling, diffusion or count of equivalent paths. Where two fragments meet, a constant is per site, and is to be multiplied by both coverages. The adsorbate's atoms vibrate harmonically on a rigid slab, with imaginary modes and those under 50 cm⁻¹ raised to that, which understates the entropy of what is loosely bound.", "°C": [200, 300, 400], "forward": {"rev-vdW-DF2_zero_point_change_to_the_top_eV": -0.02, "rev-vdW-DF2_prefactor_over_the_top_at_300_°C_per_s": "8.0e+12", "log10_rate_constant_per_s": {"rev-vdW-DF2": [8.0, 8.9, 9.5], "r²SCAN+rVV10": [7.4, 8.4, 9.1], "optB88-vdW": [7.9, 8.8, 9.4], "RPBE": [8.2, 9.0, 9.6], "range": [0.8, 0.6, 0.5], "range_without_RPBE": [0.6, 0.5, 0.4]}}, "backward": {"rev-vdW-DF2_zero_point_change_to_the_top_eV": -0.02, "rev-vdW-DF2_prefactor_over_the_top_at_300_°C_per_s": "8.7e+12", "log10_rate_constant_per_s": {"rev-vdW-DF2": [-5.0, -1.9, 0.4], "r²SCAN+rVV10": [-7.4, -3.8, -1.3], "optB88-vdW": [-5.3, -2.1, 0.2], "RPBE": [-5.3, -2.1, 0.2], "range": [2.4, 1.9, 1.7], "range_without_RPBE": [2.4, 1.9, 1.7]}}, "from_the_gas": {"about": "Of an ideal gas that is trapped at every collision, and then either leaves or takes this step, on 15 sites a nm².", "collisions_per_site_and_s_at_10_Pa": [12000.0, 11000.0, 10000.0], "log10_chance_per_collision": {"rev-vdW-DF2": [0.0, 0.0, 0.0], "r²SCAN+rVV10": [0.0, 0.0, 0.0], "optB88-vdW": [0.0, 0.0, 0.0], "RPBE": [0.0, 0.0, 0.0], "range": [0.0, 0.0, 0.0], "range_without_RPBE": [0.0, 0.0, 0.0]}}}, "in_rev-vdW-DF2": {"apart": {"SiO*": "O to 2 Al; Si to 4 Al and 1 Cu", "O*": "O to 3 Al", "Si*": "Si to 4 Al and 1 Cu"}, "along_the_path": {"before": {"eV_against_the_top_on_the_structures_mesh": -0.48, "parting_O1–Si2_Å": 1.79, "bonded": "O to 2 Al; Si to 4 Al and 1 Cu"}, "top": {"eV_against_the_top_on_the_structures_mesh": 0.0, "parting_O1–Si2_Å": 2.4, "bonded": "O to 2 Al; Si to 4 Al and 1 Cu"}, "after": {"eV_against_the_top_on_the_structures_mesh": -1.41, "parting_O1–Si2_Å": 3.16, "bonded": "O to 3 Al; Si to 4 Al and 1 Cu"}}, "at_the_top": {"bonds_to_the_slab_Å": {"O1–Al(s)": [1.81, 1.85], "Si2–Al(s)": [2.45, 2.5, 2.81, 2.99], "Si2–Cu(s)": [2.53]}, "bader_charge_e": -2.34, "bader_charges_e": {"O1": -1.63, "Si2": -0.71}, "work_function_eV": {"clean": 4.06, "with_it": 4.26}, "d_band_centre_of_the_bonded_atoms_when_clean_eV": -3.8, "largest_move_of_a_slab_atom_Å": 0.47, "wavenumbers_cm-1": "286i 130 231 258 428 472", "structure_Å": "O1 0.00 0.00 1.25; Si2 2.32 -0.57 1.44; Al(s) -0.20 -1.33 0.03; Al(s) 0.70 1.42 0.30; Cu(s) 1.93 -0.43 -1.05; Al(s) 2.83 -2.62 0.11; Al(s) 3.90 0.80 0.16"}}, "notes": ["No barrier was sought between the gas and its adsorbed state."], "run_times": ["a search for a fragment's poses with the learned potential PET-MAD (90 atoms): 245 s on 16 vCPUs (Intel Xeon).", "a search for a step's saddles with the learned potential PET-MAD (90 atoms): 1,202 s on 16 vCPUs (AMD EPYC).", "rev-vdW-DF2 search for a saddle and its ends in our DFT code, with the learned potential PET-MAD choosing the steps, 2 runs (90 atoms): 226 to 1,473 s each on 16 vCPUs (AMD EPYC, Intel Xeon).", "rev-vdW-DF2 relaxation of a slab in our DFT code (88 atoms): 45 s on 16 vCPUs (AMD EPYC).", "rev-vdW-DF2 single point on a slab in our DFT code, with a search for lower electronic states, 3 runs (88 to 90 atoms): 23 to 221 s each on 16 vCPUs (AMD EPYC).", "r²SCAN+rVV10 single point on a slab in our DFT code, with a search for lower electronic states, 2 runs (88 to 90 atoms): 96 to 176 s each on 16 vCPUs (AMD EPYC, Intel Xeon).", "optB88-vdW single point on a slab in our DFT code, with a search for lower electronic states, 2 runs (88 to 90 atoms): 29 to 42 s each on 16 vCPUs (AMD EPYC).", "RPBE single point on a slab in our DFT code, with a search for lower electronic states, 2 runs (88 to 90 atoms): 28 to 34 s each on 16 vCPUs (AMD EPYC, Intel Xeon).", "searches for saddles and their ends with a learned potential, and not DFT (90 atoms): 18 s on one shared H100.", "rev-vdW-DF2 force constants of an adsorbate by finite differences in our DFT code (90 atoms): 549 s on 16 vCPUs (Intel Xeon)."]}